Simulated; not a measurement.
{"formula": "Rb5CuP2", "space_group": "R-3m", "property": "band gap", "method": {"name": "HSE06, without phonons or spin–orbit coupling, but for the values that name the coupling", "program": "dft", "known_error": "In our tests on 80 compounds of Cu or Ag, HSE06 missed the measured gap by 0.35 eV on average, and was usually too narrow."}, "notes": ["Coordinates of k are in the reciprocal axes of the conventional cell."], "values": {"band_gap_eV": 1.53, "gap_type": "indirect", "valence_top_at": "zone-boundary point k = (0.5, 0, 0.5)", "conduction_bottom_at": "Γ", "least_direct_gap_eV": 1.84, "least_direct_gap_at": "Γ", "band_gap_with_spin_orbit_eV": 1.53}, "structure": {"cell": {"a": 5.797, "c": 26.182}, "sites": [["Rb", "3a", 0, 0, 0], ["Rb", "6c", 0, 0, 0.1389], ["Rb", "6c", 0, 0, 0.2834], ["Cu", "3b", 0, 0, 0.5], ["P", "6c", 0, 0, 0.4154]], "relaxed_in": "r²SCAN+rVV10", "starting_structure": "a calculated one from the Alexandria database"}, "ground_state": {"method": "r²SCAN+rVV10", "program": "dft", "energy_above_hull_meV_per_atom": 0, "band_gap_eV": 1.19, "magnetic_order": "none"}, "notes_on_the_results": {"notes": ["Spin–orbit coupling doesn't change the gap in r²SCAN on this structure, and so is taken not to change HSE06's."]}, "run_times": {"this_property": ["HSE06 single point with band energies (8 atoms, 64 k-points, bands at 3 k-points): 15 s on 16 vCPUs (AMD EPYC).", "r²SCAN single point, 2 runs (8 atoms): 4 s (49 k-points) and 6 s (196 k-points) on 4 vCPUs (AMD EPYC).", "r²SCAN single point with band energies, 2 runs (8 atoms, 49 k-points): 6 s (bands at 40 k-points) and 6 s (bands at 19 k-points) on 4 vCPUs (AMD EPYC).", "r²SCAN+SOC single point with band energies (8 atoms, 49 k-points, with a search for the band edges over many further k-points): 7 s on 16 vCPUs (AMD EPYC).", "Together these used 7.3 vCPU-minutes.", "Of these, the runs added for a study of the band edges with spin–orbit coupling (methods run: r²SCAN, r²SCAN+SOC) used 3.3 vCPU-minutes.", "A calculation may also rest on runs that weren't added for it."]}}